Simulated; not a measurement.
{"series": "Core levels of the products of the adsorption of compounds of Zr on amorphous InGaZnO₄ with 6.9 OH per nm²", "what_changes": "the ligands", "about": "These values are gathered from the members' own records, and the series may have further members that aren't given here. A pair of members is compared in the methods that have both. The methods disagree on it if two put it in opposite orders, each by more than any stated margin, and it's otherwise too close to tell if one is within that margin. Signs are counted likewise. A percentage is null where the mean size is within the margin. Agreement between methods doesn't show that they're right.", "quantities": [{"quantity": "Zr 3d5/2 binding energy from the clean face's vacuum level, in eV", "methods_and_checks": ["Plane-wave PAW DFT in VASP 6.6.1, as the difference of total energies with and without a core hole, corrected on a surface for the hole's periodic images. Each functional takes the same structure, which r²SCAN+rVV10 in our DFT code relaxed, mostly from a learned potential's proposal. Each element's binding energies are tied to one measured line, so the functionals' agreement on their size shows little, and it's their changes between members that test them. The runs have a frozen core, and on our test molecules r²SCAN's 2p shifts of Al, Si, P and S were on average 6 to 7% larger than all-electron PySCF's, by up to 0.6 eV, and some metals' were off by as large a share or more. A small shift whose initial- and final-state parts nearly cancel can be off by a larger one. A member with unlike atoms of an element gives the sort that its note names. Unless the quantity names an element, that atom can be of another element from one member to the next, as the one that binds comes first. Outside metals each face has its own zero, its vacuum level, so a change of binding energy between faces includes that of their potentials, and spectra wouldn't show it as it stands. Members can differ in their site and coverage, and their own records have the known errors."], "members": [{"member": "Zr(NMe2)4", "note": "3d5/2 of Zr in C8H25N4Zr, bonded to 4 N, and to 2 O of the surface; its sort is unchecked against measurements", "r²SCAN": 185.57, "HSE06": 185.63, "PBEsol": 185.22}, {"member": "ZrCp(NMe2)3", "note": "3d5/2 of Zr in C11H24N3Zr, bonded to 3 N and 5 C, and to O of the surface; its own record has a doubt; its sort is unchecked against measurements", "r²SCAN": 186.51, "HSE06": 186.5, "PBEsol": 186.15}, {"member": "Zr(NEtMe)4", "note": "3d5/2 of Zr in C12H33N4Zr, bonded to 4 N, and to 2 O of the surface; its sort is unchecked against measurements", "r²SCAN": 185.34, "HSE06": 185.38, "PBEsol": 185.02}], "agreement": {"margin": 0.1, "all methods": {"on_each_member's_sign": {"agree": 3, "disagree": 0}, "on_each_pair's_order": {"agree": 3, "disagree": 0}}, "HSE06 against r²SCAN": {"on_each_member's_sign": {"agree": 3, "disagree": 0}, "on_each_pair's_order": {"agree": 3, "disagree": 0}, "mean_difference": 0.03, "mean_absolute_difference_as_percent_of_the_mean_size": 0.0, "mean_absolute_difference_in_changes_between_members_as_percent_of_their_mean_size": 6.0}, "PBEsol against r²SCAN": {"on_each_member's_sign": {"agree": 3, "disagree": 0}, "on_each_pair's_order": {"agree": 3, "disagree": 0}, "mean_difference": -0.343, "mean_absolute_difference_as_percent_of_the_mean_size": 0.2, "mean_absolute_difference_in_changes_between_members_as_percent_of_their_mean_size": 3.4}}}, {"quantity": "shift of the named atom's line from the free molecule's, in eV", "methods_and_checks": ["Plane-wave PAW DFT in VASP 6.6.1, as the difference of total energies with and without a core hole, corrected on a surface for the hole's periodic images. Each functional takes the same structure, which r²SCAN+rVV10 in our DFT code relaxed, mostly from a learned potential's proposal. Each element's binding energies are tied to one measured line, so the functionals' agreement on their size shows little, and it's their changes between members that test them. The runs have a frozen core, and on our test molecules r²SCAN's 2p shifts of Al, Si, P and S were on average 6 to 7% larger than all-electron PySCF's, by up to 0.6 eV, and some metals' were off by as large a share or more. A small shift whose initial- and final-state parts nearly cancel can be off by a larger one. A member with unlike atoms of an element gives the sort that its note names. Unless the quantity names an element, that atom can be of another element from one member to the next, as the one that binds comes first. Outside metals each face has its own zero, its vacuum level, so a change of binding energy between faces includes that of their potentials, and spectra wouldn't show it as it stands. Members can differ in their site and coverage, and their own records have the known errors."], "members": [{"member": "Zr(NMe2)4", "note": "3d5/2 of Zr in C8H25N4Zr, bonded to 4 N, and to 2 O of the surface; counted from free Zr(NMe2)4's Zr bonded to 4 N; its sort is unchecked against measurements", "r²SCAN": 0.36, "HSE06": 0.41, "PBEsol": 0.29}, {"member": "ZrCp(NMe2)3", "note": "3d5/2 of Zr in C11H24N3Zr, bonded to 3 N and 5 C, and to O of the surface; counted from free ZrCp(NMe2)3's Zr bonded to 3 N and 5 C; its own record has a doubt; its sort is unchecked against measurements", "r²SCAN": 1.05, "HSE06": 1.1, "PBEsol": 0.96}, {"member": "Zr(NEtMe)4", "note": "3d5/2 of Zr in C12H33N4Zr, bonded to 4 N, and to 2 O of the surface; counted from free Zr(NEtMe)4's Zr bonded to 4 N; its sort is unchecked against measurements", "r²SCAN": 0.19, "HSE06": 0.23, "PBEsol": 0.15}], "agreement": {"margin": 0.1, "all methods": {"on_each_member's_sign": {"agree": 3, "disagree": 0}, "on_each_pair's_order": {"agree": 3, "disagree": 0}}, "HSE06 against r²SCAN": {"on_each_member's_sign": {"agree": 3, "disagree": 0}, "on_each_pair's_order": {"agree": 3, "disagree": 0}, "mean_difference": 0.0467, "mean_absolute_difference_as_percent_of_the_mean_size": 8.8, "mean_absolute_difference_in_changes_between_members_as_percent_of_their_mean_size": 1.2}, "PBEsol against r²SCAN": {"on_each_member's_sign": {"agree": 3, "disagree": 0}, "on_each_pair's_order": {"agree": 3, "disagree": 0}, "mean_difference": -0.0667, "mean_absolute_difference_as_percent_of_the_mean_size": 12.5, "mean_absolute_difference_in_changes_between_members_as_percent_of_their_mean_size": 5.8}}}, {"quantity": "N 1s binding energy from the clean face's vacuum level, in eV", "methods_and_checks": ["Plane-wave PAW DFT in VASP 6.6.1, as the difference of total energies with and without a core hole, corrected on a surface for the hole's periodic images. Each functional takes the same structure, which r²SCAN+rVV10 in our DFT code relaxed, mostly from a learned potential's proposal. Each element's binding energies are tied to one measured line, so the functionals' agreement on their size shows little, and it's their changes between members that test them. The runs have a frozen core, and on our test molecules r²SCAN's 2p shifts of Al, Si, P and S were on average 6 to 7% larger than all-electron PySCF's, by up to 0.6 eV, and some metals' were off by as large a share or more. A small shift whose initial- and final-state parts nearly cancel can be off by a larger one. A member with unlike atoms of an element gives the sort that its note names. Unless the quantity names an element, that atom can be of another element from one member to the next, as the one that binds comes first. Outside metals each face has its own zero, its vacuum level, so a change of binding energy between faces includes that of their potentials, and spectra wouldn't show it as it stands. Members can differ in their site and coverage, and their own records have the known errors."], "members": [{"member": "Zr(NMe2)4", "note": "1s of N in C8H25N4Zr, bonded to 2 C and Zr, and to Ga of the surface; its sort is unchecked against measurements", "r²SCAN": 403.3, "HSE06": 403.43, "PBEsol": 403.4}, {"member": "ZrCp(NMe2)3", "note": "1s of N in C11H24N3Zr, bonded to 2 C and Zr, and to Ga of the surface; its own record has a doubt; its sort is unchecked against measurements", "r²SCAN": 403.68, "HSE06": 403.82, "PBEsol": 403.79}, {"member": "Zr(NEtMe)4", "note": "1s of N in C12H33N4Zr, bonded to 2 C and Zr, and to Ga of the surface; its sort is unchecked against measurements", "r²SCAN": 402.98, "HSE06": 403.11, "PBEsol": 403.11}], "agreement": {"margin": 0.1, "all methods": {"on_each_member's_sign": {"agree": 3, "disagree": 0}, "on_each_pair's_order": {"agree": 3, "disagree": 0}}, "HSE06 against r²SCAN": {"on_each_member's_sign": {"agree": 3, "disagree": 0}, "on_each_pair's_order": {"agree": 3, "disagree": 0}, "mean_difference": 0.133, "mean_absolute_difference_as_percent_of_the_mean_size": 0.0, "mean_absolute_difference_in_changes_between_members_as_percent_of_their_mean_size": 1.4}, "PBEsol against r²SCAN": {"on_each_member's_sign": {"agree": 3, "disagree": 0}, "on_each_pair's_order": {"agree": 3, "disagree": 0}, "mean_difference": 0.113, "mean_absolute_difference_as_percent_of_the_mean_size": 0.0, "mean_absolute_difference_in_changes_between_members_as_percent_of_their_mean_size": 4.3}}}, {"quantity": "C 1s binding energy from the clean face's vacuum level, in eV", "methods_and_checks": ["Plane-wave PAW DFT in VASP 6.6.1, as the difference of total energies with and without a core hole, corrected on a surface for the hole's periodic images. Each functional takes the same structure, which r²SCAN+rVV10 in our DFT code relaxed, mostly from a learned potential's proposal. Each element's binding energies are tied to one measured line, so the functionals' agreement on their size shows little, and it's their changes between members that test them. The runs have a frozen core, and on our test molecules r²SCAN's 2p shifts of Al, Si, P and S were on average 6 to 7% larger than all-electron PySCF's, by up to 0.6 eV, and some metals' were off by as large a share or more. A small shift whose initial- and final-state parts nearly cancel can be off by a larger one. A member with unlike atoms of an element gives the sort that its note names. Unless the quantity names an element, that atom can be of another element from one member to the next, as the one that binds comes first. Outside metals each face has its own zero, its vacuum level, so a change of binding energy between faces includes that of their potentials, and spectra wouldn't show it as it stands. Members can differ in their site and coverage, and their own records have the known errors."], "members": [{"member": "Zr(NMe2)4", "note": "1s of C in C8H25N4Zr, bonded to 3 H and N; its sort is unchecked against measurements", "r²SCAN": 290.37, "HSE06": 290.44, "PBEsol": 290.26}, {"member": "ZrCp(NMe2)3", "note": "1s of C in C11H24N3Zr, bonded to H, 2 C and Zr; its own record has a doubt; its sort is unchecked against measurements", "r²SCAN": 289.81, "HSE06": 289.97, "PBEsol": 289.8}, {"member": "Zr(NEtMe)4", "note": "1s of C in C12H33N4Zr, bonded to 3 H and N; its sort is unchecked against measurements", "r²SCAN": 289.92, "HSE06": 289.96, "PBEsol": 289.89}], "agreement": {"margin": 0.1, "all methods": {"on_each_member's_sign": {"agree": 3, "disagree": 0}, "on_each_pair's_order": {"agree": 2, "disagree": 0, "too_close_to_tell": 1}}, "HSE06 against r²SCAN": {"on_each_member's_sign": {"agree": 3, "disagree": 0}, "on_each_pair's_order": {"agree": 2, "disagree": 0, "too_close_to_tell": 1}, "mean_difference": 0.09, "mean_absolute_difference_as_percent_of_the_mean_size": 0.0, "mean_absolute_difference_in_changes_between_members_as_percent_of_their_mean_size": 21.4}, "PBEsol against r²SCAN": {"on_each_member's_sign": {"agree": 3, "disagree": 0}, "on_each_pair's_order": {"agree": 2, "disagree": 0, "too_close_to_tell": 1}, "mean_difference": -0.05, "mean_absolute_difference_as_percent_of_the_mean_size": 0.0, "mean_absolute_difference_in_changes_between_members_as_percent_of_their_mean_size": 17.9}}}, {"quantity": "shift from the substrate's own line, of a surface atom that the species has changed, in eV", "methods_and_checks": ["Plane-wave PAW DFT in VASP 6.6.1, as the difference of total energies with and without a core hole, corrected on a surface for the hole's periodic images. Each functional takes the same structure, which r²SCAN+rVV10 in our DFT code relaxed, mostly from a learned potential's proposal. Each element's binding energies are tied to one measured line, so the functionals' agreement on their size shows little, and it's their changes between members that test them. The runs have a frozen core, and on our test molecules r²SCAN's 2p shifts of Al, Si, P and S were on average 6 to 7% larger than all-electron PySCF's, by up to 0.6 eV, and some metals' were off by as large a share or more. A small shift whose initial- and final-state parts nearly cancel can be off by a larger one. A member with unlike atoms of an element gives the sort that its note names. Unless the quantity names an element, that atom can be of another element from one member to the next, as the one that binds comes first. Outside metals each face has its own zero, its vacuum level, so a change of binding energy between faces includes that of their potentials, and spectra wouldn't show it as it stands. Members can differ in their site and coverage, and their own records have the known errors."], "members": [{"member": "Zr(NMe2)4", "note": "1s of surface O bonded to Zn and Ga, and to Zr of the species; its sort is unchecked against measurements", "r²SCAN": -0.06, "HSE06": -0.07, "PBEsol": -0.01}, {"member": "ZrCp(NMe2)3", "note": "1s of surface O bonded to H and Ga, and to Zr of the species; its own record has a doubt; its sort is unchecked against measurements", "r²SCAN": 2.02, "HSE06": 2.06, "PBEsol": 1.86}, {"member": "Zr(NEtMe)4", "note": "1s of surface O bonded to Zn and Ga, and to Zr of the species; its sort is unchecked against measurements", "r²SCAN": -0.13, "HSE06": -0.14, "PBEsol": -0.06}], "agreement": {"margin": 0.1, "all methods": {"on_each_member's_sign": {"agree": 1, "disagree": 0, "too_close_to_tell": 2}, "on_each_pair's_order": {"agree": 2, "disagree": 0, "too_close_to_tell": 1}}, "HSE06 against r²SCAN": {"on_each_member's_sign": {"agree": 2, "disagree": 0, "too_close_to_tell": 1}, "on_each_pair's_order": {"agree": 2, "disagree": 0, "too_close_to_tell": 1}, "mean_difference": 0.00667, "mean_absolute_difference_as_percent_of_the_mean_size": 2.7, "mean_absolute_difference_in_changes_between_members_as_percent_of_their_mean_size": 2.3}, "PBEsol against r²SCAN": {"on_each_member's_sign": {"agree": 1, "disagree": 0, "too_close_to_tell": 2}, "on_each_pair's_order": {"agree": 2, "disagree": 0, "too_close_to_tell": 1}, "mean_difference": -0.0133, "mean_absolute_difference_as_percent_of_the_mean_size": 12.7, "mean_absolute_difference_in_changes_between_members_as_percent_of_their_mean_size": 10.7}}}]}